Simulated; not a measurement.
{"formula": "RbKTl2Te2", "space_group": "P-3m1", "property": "band gap", "method": {"name": "HSE06, without phonons or spin–orbit coupling, but for the values that name the coupling", "program": "dft", "known_error": "In our tests on 56 compounds of Tl, Pb or Bi, HSE06 without spin–orbit coupling missed the measured gap by 0.5 eV on average, and was usually too wide."}, "notes": ["HSE06's band edges were sought on its k-mesh, at points where the ground state's bands lie at or near their edges, and where its own levels pointed to a narrower gap. So a place that symmetry doesn't fix is usually taken from those bands, and is only rough.", "The change that spin–orbit coupling makes to the gap is from HSE06 made self-consistent with it.", "In our tests on 16 gaps under 4 eV, HSE06 with the coupling was 0.2 eV narrower than measured on average, and it can be 1 eV narrower in an ionic crystal.", "Coordinates of k are in the reciprocal axes of the conventional cell."], "values": {"band_gap_eV": 1.67, "gap_type": "indirect", "valence_top_at": "near k = (0.35, 0.3, 0.5)", "conduction_bottom_at": "near k = (0.15, 0.15, 0)", "least_direct_gap_eV": 2.06, "least_direct_gap_at": "near k = (0.32, 0.3, 0.5)", "band_gap_with_spin_orbit_eV": 1.36, "least_direct_gap_with_spin_orbit_eV": 1.41}, "structure": {"cell": {"a": 5.748, "c": 7.512}, "sites": [["Rb", "1a", 0, 0, 0], ["K", "1b", 0, 0, 0.5], ["Tl", "2d", "1/3", "2/3", 0.277], ["Te", "2d", "1/3", "2/3", 0.7329]], "relaxed_in": "r²SCAN+rVV10", "starting_structure": "a calculated one from the Alexandria database"}, "ground_state": {"method": "r²SCAN+rVV10", "program": "dft", "energy_above_hull_meV_per_atom": 23, "band_gap_eV": 1.48, "band_gap_with_spin_orbit_eV": 1.19, "magnetic_order": "none"}, "run_times": {"this_property": ["HSE06 single point with band energies, 2 runs (6 atoms): 13 s (18 k-points, bands at 3 k-points) and 42 s (100 k-points, bands at 8 k-points) on 16 vCPUs (Intel Xeon).", "HSE06+SOC single point with band energies (6 atoms, 18 k-points, bands at 3 k-points): 99 s on 16 vCPUs (Intel Xeon).", "Together these used 41 vCPU-minutes."]}}